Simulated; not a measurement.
{"step": "SiN(CH3)2* → N(CH3)2* + Si*", "face": "IrSi(011)", "about": "Part of a network of reactions for the thermal atomic layer deposition of IrSi on itself. The slab was cut from the crystal at rev-vdW-DF2's lattice (a = 5.556, b = 3.295, c = 6.265 Å), and is 7.4 Å thick, with its lowest 50% of atoms held and Si outermost. In rev-vdW-DF2 it had the lowest surface energy, by only 1 to 3%, of 38 endings of 9 low-index faces that aren't polar, each in its smallest cell, at chemical potentials midway between those of the film's equilibria with its two neighbouring solids. In rev-vdW-DF2's tests of this slab with Cl, CO and an adatom, a finer k-mesh than the energies' moved an energy of adsorption by up to 0.03 eV (1.6%), and more held layers by 0.07 eV (4.1%), where the percentages are of those energies' mean size.", "method": "Plane-wave PAW DFT in our DFT code. rev-vdW-DF2 made the structures and vibrations, from starts that learned potentials proposed, and r²SCAN+rVV10, optB88-vdW and RPBE are single points on those structures. optB88-vdW is close kin to rev-vdW-DF2, so their agreement shows little, and RPBE has no dispersion, so it binds large fragments too weakly. A star marks what is adsorbed. Each fragment is alone in its cell on a clean face, where a film that grows is crowded and rough. Energies are electronic, with no zero-point energy unless they say so. The slab is Ir48Si48, with its lowest 48 atoms held, in a cell of 1.57 nm² by 25 Å, with a dipole correction. Its k-mesh is 2×2 shifted for structures and 2×2 shifted for energies, which are extrapolated from a Gaussian smearing of 0.2 eV. Each energy had a search for lower electronic states. rev-vdW-DF2's also tested for a magnet, and the other methods have spin only where it found one. Wavenumbers are with the slab held still, so by the reduced mass the stretch of a bond to one of its atoms is too low, by up to about half where that atom is much the lighter. Reactants and products are each at their lowest found, and apart, from runs that aren't among those timed here. Atoms count as bonded within 1.22 times the sum of their covalent radii plus 0.1 Å, and hollows of different stacking aren't told apart.", "search": "The learned potential PET-MAD began 18 scans and 40 guesses with the bonds half made, and refined the lowest, which it also tried at 24 other places. Another learned potential climbed from 32 copies of the lowest tops. DFT tried 2 of the lowest paths, and a lower one may exist. Moves between sites and conformers are taken to be faster than the step. One calculator jumped between all these structures, which is the likely cause of any warning on its trajectory's energy.", "known_errors": ["Against 15 barriers of small molecules on Ru, Rh, Ir and NiAl, derived from measurements (three are those of functionals that match molecular beams, one of them RPBE), the mean absolute error was 0.41 eV (46% of the mean size) in rev-vdW-DF2, 0.50 (55%) in r²SCAN+rVV10, 0.35 (39%) in optB88-vdW and 0.16 (18%) in RPBE. On average rev-vdW-DF2 put the 7 from the gas 0.56 eV (77%) too low, the 5 splittings on the surface 0.29 eV (31%) too low and the 3 recombinations 0.28 eV (22%) too high. In rev-vdW-DF2, 29 differences between them of over 0.2 eV (0.87 on average) were 58% off, and 86% had the right sign. So rev-vdW-DF2 missed our pass mark (0.2 eV and 25%, with differences under 50% off and 85% right in sign). RPBE met it. Trends between faces are barely tested. No measured case had a halogen, a precursor or a large ligand, or was on Mo or a silicide.", "A random 162 steps were searched again on PET-MAD alone, about three times as hard and from another seed. In rev-vdW-DF2 its top was over 0.1 eV lower (about 14% of a typical barrier) in 24, and that much higher in 11. Only 10 of the lower ones were converged saddles that lead to the products, and those were at most 0.5 eV lower.", "As a test of the program alone, VASP made r²SCAN+rVV10 single points on the same structures for 1099 steps of smaller fragments without spin. Its barriers differed from our DFT code's by a mean 0.004 eV (0.6% of their mean size), and by at most 0.03."], "outcome": "The top is a saddle that was converged on DFT's forces, with a negative curvature along its mode. DFT relaxations from its two sides gave the structures before and after it. Those could stop at 0.05 eV/Å, so either may be a shelf and no true minimum.", "top_above_the_reactants_eV": {"rev-vdW-DF2": 0.2, "r²SCAN+rVV10": 0.23, "optB88-vdW": 0.25, "RPBE": 0.11, "range": "0.14 eV, 71% of their mean size (0.05 eV without RPBE)"}, "reaction_energy_eV": {"rev-vdW-DF2": 0.11, "r²SCAN+rVV10": 0.07, "optB88-vdW": 0.13, "RPBE": -0.18, "range": "0.31 eV, 253% of their mean size (0.06 eV without RPBE)", "signs": "differ, but only by RPBE's"}, "rates": {"about": "By transition-state theory, at kT/h over the highest in free energy of the top and the two sides, with no tunnelling, diffusion or count of equivalent paths. Where two fragments meet, a constant is per site, and is to be multiplied by both coverages. The adsorbate's atoms vibrate harmonically on a rigid slab, with imaginary modes and those under 50 cm⁻¹ raised to that, which understates the entropy of what is loosely bound.", "°C": [200, 300, 400], "forward": {"rev-vdW-DF2_zero_point_change_to_the_top_eV": -0.03, "rev-vdW-DF2_prefactor_over_the_top_at_300_°C_per_s": "1.1e+13", "log10_rate_constant_per_s": {"rev-vdW-DF2": [11.1, 11.5, 11.8], "r²SCAN+rVV10": [10.9, 11.3, 11.6], "optB88-vdW": [10.6, 11.1, 11.4], "RPBE": [12.1, 12.3, 12.5], "range": [1.5, 1.2, 1.1], "range_without_RPBE": [0.5, 0.4, 0.4]}}, "backward": {"rev-vdW-DF2_zero_point_change_to_the_top_eV": 0.01, "rev-vdW-DF2_prefactor_over_the_top_at_300_°C_per_s": "7.0e+11", "log10_rate_constant_per_s": {"rev-vdW-DF2": [10.7, 10.9, 11.0], "r²SCAN+rVV10": [10.1, 10.4, 10.6], "optB88-vdW": [10.4, 10.6, 10.8], "RPBE": [8.6, 9.2, 9.6], "range": [2.1, 1.7, 1.4], "range_without_RPBE": [0.6, 0.5, 0.4]}}}, "in_rev-vdW-DF2": {"apart": {"SiN(CH3)2*": "N to 1 Si; Si to 2 Ir and 1 Si", "N(CH3)2*": "N to 1 Si", "Si*": "Si to 3 Ir and 2 Si"}, "along_the_path": {"before": {"eV_against_the_top_on_the_structures_mesh": -0.04, "parting_N5–Si10_Å": 2.12, "bonded": "N to 1 Si; Si to 2 Ir and 1 Si"}, "top": {"eV_against_the_top_on_the_structures_mesh": 0.0, "parting_N5–Si10_Å": 2.52, "bonded": "N to 1 Si; Si to 2 Ir and 2 Si"}, "after": {"eV_against_the_top_on_the_structures_mesh": -0.22, "parting_N5–Si10_Å": 3.73, "bonded": "N to 1 Si; Si to 3 Ir and 2 Si"}}, "at_the_top": {"bonds_to_the_slab_Å": {"N5–Si(s)": [1.8], "Si10–Ir(s)": [2.39, 2.5], "Si10–Si(s)": [2.77, 2.89]}, "own_bonds_Å": {"C1–N5": 1.47, "N5–C6": 1.47}, "bader_charge_e": 0.07, "bader_charges_e": {"C1": 0.32, "N5": -1.38, "C6": 0.32, "Si10": 0.74}, "work_function_eV": {"clean": 4.95, "with_it": 4.51}, "d_band_centre_of_the_bonded_atoms_when_clean_eV": -2.11, "largest_move_of_a_slab_atom_Å": 0.23, "wavenumbers_cm-1": "93i 90 94 115 176 191 199 285 295 300 327 519 920 1025 1070 1121 1128 1218 1381 1405 1414 1430 1432 1449 2898 2907 2959 2967 3000 3020", "structure_Å": "C1 0.00 0.00 2.76; H2 -0.56 0.22 3.68; H3 -0.57 -0.73 2.16; H4 0.96 -0.47 3.03; N5 0.21 1.24 2.00; C6 0.93 2.22 2.82; H7 0.38 2.37 3.77; H8 1.95 1.87 3.05; H9 1.00 3.18 2.30; Si10 -1.87 2.34 1.11; Si(s) 0.47 1.17 0.22; Si(s) -2.58 3.08 -1.60; Ir(s) -1.89 0.83 -0.75; Ir(s) -0.36 3.39 -0.59"}}, "run_times": ["a search for a fragment's poses with the learned potential PET-MAD (106 atoms): 723 s on 16 vCPUs (AMD EPYC).", "a search for a step's saddles with the learned potential PET-MAD (106 atoms): 1,446 s on 16 vCPUs (AMD EPYC).", "rev-vdW-DF2 search for a saddle and its ends in our DFT code, with the learned potential PET-MAD choosing the steps (106 atoms): 574 s on 16 vCPUs (AMD EPYC).", "rev-vdW-DF2 relaxation of a slab in our DFT code (96 atoms): 55 s on 16 vCPUs (AMD EPYC).", "rev-vdW-DF2 single point on a slab in our DFT code, with a search for lower electronic states, 3 runs (96 to 106 atoms): 29 to 266 s each on 16 vCPUs (AMD EPYC).", "r²SCAN+rVV10 single point on a slab in our DFT code, with a search for lower electronic states, 2 runs (96 to 106 atoms): 116 to 299 s each on 16 vCPUs (AMD EPYC, Intel Xeon).", "optB88-vdW single point on a slab in our DFT code, with a search for lower electronic states, 2 runs (96 to 106 atoms): 31 to 57 s each on 16 vCPUs (AMD EPYC).", "RPBE single point on a slab in our DFT code, with a search for lower electronic states, 2 runs (96 to 106 atoms): 21 to 49 s each on 16 vCPUs (AMD EPYC).", "searches for saddles and their ends with a learned potential, and not DFT (106 atoms): 10 s on one shared H100.", "rev-vdW-DF2 force constants of an adsorbate by finite differences in our DFT code, 2 runs (106 atoms): 629 to 946 s each on 16 vCPUs (AMD EPYC, Intel Xeon)."]}